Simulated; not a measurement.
{"material": "amorphous C₈₆B₈H₆ at 3.199 g/cm³", "family": "covalent amorphous films", "design": {"base": "C", "second": "H", "second_percent": 6, "third": "B", "third_percent": 8, "fourth": null, "fourth_percent": 0, "packing": 98}, "nominal_atomic_percent": {"B": 8.0, "C": 86.0, "H": 6.0}, "method": "One cell of this glass, which learned potentials quenched from the melt and DFT then relaxed. One cell's values scatter about the glass's. Springs hindered gas molecules from forming while it was hot, and where there is Si they also hinder any O from bonding to C or H. The density is an input. So fast a quench leaves far more dangling bonds than a real film has, and the composition may really crystallise or unmix. VASP then calculated the cells in r²SCAN+rVV10 at one k-point, without spin. A cell counts as relaxed if no force is over 0.15 eV/Å. A learned potential proposes how the ions follow a strain or a field, and directions in which it slides are pinned. That can leave one cell's modulus a fifth too high. The moduli are Voigt's averages, an upper bound. Neighbours are counted within 0.4 Å of the sum of their covalent radii but not across four-membered rings, and their means are over the atoms other than hydrogen. The mean bond length averages each kind of bond's median, and leaves out bonds to hydrogen. The formation energy is from the elements' crystals and molecules, whose runs had their own cutoff and k-meshes, with no correction. The electrons' responses are plain r²SCAN's. The spectrum is of independent electrons on a finer mesh, with the empty bands raised by HSE06's shift. The index is at 633 nm, from ε∞ in a finite field, with that spectrum's dispersion. A defect's absorption can pull a cell's index below √ε∞.", "check_against_measurements": {"summary": "Against measurements on deposited films, at their measured densities, this method's mean error, and its root-mean-square error in a change, were: Young's modulus 15% high and 31% (9 cases, and 4 with no value); index 31% high and 76% (10 cases, and 7 with no value); dielectric constant κ 4% low and 23% (13 cases, and 1 with no value). Over amorphous materials of all sorts, they were 1% high and 2% for 50 bond lengths, and 1% high and 13% for 53 coordination numbers. The index did no better than predicting no change. No formation energy or thermal conductivity was compared.", "properties": {"Young's modulus": {"bar": "missed, with an error in a change of 31%, against a bar of 22% and 143% for predicting no change", "least_change_taken_as_resolved": "37%"}, "dielectric constant κ": {"bar": "missed, with an error in a change of 23%, against a bar of 15% and 40% for predicting no change", "least_change_taken_as_resolved": "27%"}, "mean bond length": {"bar": "missed, with an error in a change of 2.7% among films, against a bar of 2% and 22% for predicting no change", "least_change_taken_as_resolved": "4%"}, "mean coordination number": {"bar": "missed, with an error in a change of 13% (15% among films), against a bar of 10% and 69% for predicting no change", "least_change_taken_as_resolved": "17%"}}, "failed": {"refractive index": "an error in a change of 76%, against a bar of 3.5% and 18% for predicting no change"}}, "atoms_in_the_cell": {"B": 8, "C": 88, "H": 6}, "density_g_per_cm3": 3.199, "youngs_modulus_gpa": 778.841, "mean_coordination": 3.917, "mean_bond_length_angstrom": 1.532, "formation_energy_ev_per_atom": 0.556, "pressure_gpa": 24.343, "bulk_modulus_gpa": 409.374, "shear_modulus_gpa": 329.204, "hse06_gap_between_levels_at_gamma_ev": 0.56, "failures": ["It gave no response to a field. Its ε∞ was very uneven or far too large, as a level in the gap can make it, and is left out."], "structure_from_the_learned_potential": {"cubic_cell_side_angstrom": 8.419, "positions_angstrom": {"B": [[1.005, 1.162, 6.391], [7.869, 7.499, 2.271], [6.06, 3.796, 2.678], [5.093, 4.867, 1.713], [6.255, 5.805, 2.395], [1.226, 6.403, 2.912], [4.125, 5.988, 5.653], [6.795, 8.165, 5.48]], "C": [[1.545, 6.927, 4.483], [7.182, 3.115, 1.746], [0.821, 0.681, 4.022], [6.552, 2.163, 5.871], [7.529, 3.511, 7.748], [4.294, 0.567, 6.395], [0.086, 7.257, 6.92], [6.59, 7.438, 0.34], [8.173, 1.815, 3.892], [4.774, 0.866, 4.128], [1.108, 4.639, 7.352], [3.623, 3.212, 0.359], [3.261, 3.483, 6.594], [7.48, 3.136, 6.342], [5.347, 5.111, 6.106], [7.816, 6.135, 6.161], [7.432, 6.843, 4.888], [1.115, 3.853, 1.098], [4.121, 5.864, 4.084], [0.85, 7.105, 8.017], [6.37, 1.16, 6.973], [1.729, 2.959, 2.098], [1.139, 1.098, 0.465], [2.921, 2.007, 4.758], [5.154, 3.32, 8.195], [2.971, 2.402, 7.645], [5.454, 5.124, 4.556], [3.66, 1.268, 1.723], [3.172, 4.66, 0.151], [5.561, 4.601, 0.236], [3.251, 4.947, 3.324], [6.783, 0.331, 0.663], [4.303, 1.607, 5.269], [5.213, 2.791, 5.42], [3.726, 1.152, 7.638], [1.887, 0.972, 5.068], [0.335, 4.966, 2.93], [6.202, 0.495, 4.188], [7.886, 1.845, 2.325], [8.277, 3.777, 5.432], [0.675, 3.399, 8.079], [6.439, 6.138, 3.997], [4.796, 3.686, 6.571], [4.412, 5.433, 0.295], [0.989, 1.653, 1.85], [5.828, 7.111, 7.549], [5.724, 8.343, 6.626], [7.176, 6.513, 1.309], [3.381, 7.163, 2.026], [0.467, 5.023, 5.991], [1.058, 8.136, 0.561], [2.943, 0.233, 2.58], [1.207, 3.797, 3.435], [3.432, 7.876, 6.064], [4.371, 6.751, 8.07], [2.255, 4.409, 4.32], [1.45, 0.487, 2.688], [6.906, 4.908, 8.069], [3.366, 6.855, 6.935], [8.41, 8.413, 6.123], [7.068, 0.658, 1.969], [0.32, 7.759, 4.721], [3.316, 2.776, 1.804], [6.497, 5.786, 6.902], [6.591, 8.223, 2.99], [2.523, 5.873, 2.209], [0.877, 7.751, 1.995], [1.391, 2.029, 7.722], [0.902, 5.723, 0.038], [4.092, 7.652, 0.777], [8.24, 4.342, 1.649], [1.702, 5.606, 5.238], [2.57, 3.305, 5.315], [2.643, 8.011, 4.881], [5.356, 3.683, 4.062], [3.701, 8.304, 3.816], [2.601, 4.625, 7.209], [5.717, 7.073, 3.086], [6.704, 1.384, 8.226], [7.9, 5.427, 0.656], [6.643, 2.731, 0.253], [4.302, 7.073, 3.27], [4.166, 3.843, 2.698], [2.759, 5.714, 6.322], [3.732, 0.585, 0.414], [2.001, 5.135, 0.972], [0.235, 3.128, 4.268], [7.019, 1.463, 4.684]], "H": [[7.971, 5.062, 3.641], [5.102, 7.775, 1.198], [1.577, 3.123, 5.709], [3.021, 2.101, 3.697], [4.735, 1.224, 1.922], [4.802, 1.612, 3.353]]}}, "structure_relaxed_by_dft": {"cubic_cell_side_angstrom": 8.419, "positions_angstrom": {"B": [[1.051, 1.126, 6.395], [7.866, 7.488, 2.316], [6.055, 3.84, 2.647], [5.07, 4.879, 1.711], [6.274, 5.808, 2.388], [1.228, 6.405, 2.925], [4.115, 6.02, 5.678], [6.772, 8.133, 5.453]], "C": [[1.552, 6.923, 4.48], [7.166, 3.13, 1.738], [0.82, 0.681, 4.032], [6.538, 2.164, 5.867], [7.511, 3.518, 7.753], [4.316, 0.559, 6.397], [0.047, 7.273, 6.926], [6.634, 7.436, 0.325], [8.171, 1.813, 3.881], [4.773, 0.856, 4.123], [1.104, 4.635, 7.348], [3.619, 3.215, 0.368], [3.268, 3.483, 6.596], [7.439, 3.172, 6.337], [5.354, 5.116, 6.094], [7.807, 6.143, 6.159], [7.436, 6.85, 4.872], [1.11, 3.846, 1.091], [4.12, 5.854, 4.118], [0.838, 7.106, 8.011], [6.39, 1.162, 6.968], [1.731, 2.958, 2.1], [1.136, 1.097, 0.455], [2.927, 1.999, 4.766], [5.157, 3.327, 8.209], [2.975, 2.405, 7.643], [5.439, 5.129, 4.545], [3.658, 1.271, 1.72], [3.168, 4.668, 0.153], [5.558, 4.605, 0.256], [3.238, 4.947, 3.336], [6.767, 0.345, 0.674], [4.313, 1.596, 5.265], [5.214, 2.788, 5.402], [3.728, 1.143, 7.631], [1.909, 0.949, 5.084], [0.335, 4.932, 2.94], [6.209, 0.49, 4.176], [7.879, 1.862, 2.33], [8.26, 3.79, 5.438], [0.659, 3.392, 8.062], [6.451, 6.117, 3.961], [4.8, 3.686, 6.567], [4.408, 5.452, 0.333], [0.987, 1.659, 1.856], [5.856, 7.101, 7.534], [5.758, 8.337, 6.6], [7.197, 6.52, 1.302], [3.37, 7.171, 2.02], [0.463, 5.037, 5.993], [1.081, 8.143, 0.551], [2.941, 0.221, 2.563], [1.216, 3.79, 3.431], [3.491, 7.836, 6.035], [4.398, 6.754, 8.082], [2.252, 4.405, 4.334], [1.447, 0.503, 2.69], [6.907, 4.915, 8.067], [3.372, 6.849, 6.951], [8.401, 0.019, 6.117], [7.083, 0.661, 1.972], [0.323, 7.747, 4.72], [3.313, 2.775, 1.807], [6.499, 5.79, 6.898], [6.607, 8.2, 2.988], [2.498, 5.871, 2.211], [0.862, 7.764, 1.991], [1.387, 2.026, 7.704], [0.91, 5.724, 0.033], [4.122, 7.658, 0.785], [8.236, 4.329, 1.645], [1.697, 5.609, 5.247], [2.57, 3.297, 5.32], [2.654, 8.003, 4.87], [5.336, 3.669, 4.032], [3.698, 8.302, 3.807], [2.602, 4.624, 7.21], [5.695, 7.05, 3.066], [6.683, 1.392, 8.226], [7.901, 5.424, 0.657], [6.621, 2.739, 0.251], [4.283, 7.063, 3.272], [4.166, 3.841, 2.734], [2.748, 5.726, 6.335], [3.75, 0.589, 0.412], [1.991, 5.13, 0.97], [0.216, 3.141, 4.264], [7.038, 1.439, 4.701]], "H": [[7.939, 5.068, 3.63], [5.093, 7.768, 1.255], [1.589, 3.124, 5.73], [3.009, 2.084, 3.701], [4.734, 1.235, 1.925], [4.814, 1.599, 3.343]]}}, "run_times": ["melt and quenches on learned NEPs in LAMMPS, and an anneal on PET-MAD-S 1.6, 6 runs (101 to 107 atoms): 6,549 to 6,856 s each on 4 vCPUs (AMD EPYC).", "r²SCAN+rVV10 relaxation in VASP, 6 runs (101 to 107 atoms): 243 to 793 s each on 16 vCPUs (AMD EPYC, Intel Xeon).", "r²SCAN response to a field in VASP, 4 runs (101 to 102 atoms): 374 to 1,227 s each on 16 vCPUs (AMD EPYC, Intel Xeon).", "r²SCAN+rVV10 force constants in VASP, 2 runs (101 to 102 atoms): 456 to 496 s each on 16 vCPUs (AMD EPYC).", "r²SCAN+rVV10 elastic constants in VASP, 5 runs (101 to 107 atoms): 485 to 866 s each on 16 vCPUs (AMD EPYC, Intel Xeon).", "HSE06 levels in VASP, 4 runs (101 to 102 atoms): 43 to 85 s each on 16 vCPUs (AMD EPYC, Intel Xeon).", "r²SCAN optical spectrum in VASP, 4 runs (101 to 102 atoms): 158 to 276 s each on 16 vCPUs (AMD EPYC, Intel Xeon).", "r²SCAN+rVV10 force constants in VASP, with no result, 2 runs: 312 to 331 s each on 16 vCPUs (Intel Xeon).", "r²SCAN+rVV10 elastic constants in VASP, with no result: 475 s on 16 vCPUs (AMD EPYC)."]}